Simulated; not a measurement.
{"formula": "ZrTi5N4", "space_group": "C2/m", "property": "optical response and colour of a metal", "method": {"name": "r²SCAN", "program": "dft", "known_error": "In our tests on 21 metals, its reflectance near 633 nm missed the measured one by 4 percentage points in the median, but by 19 to 28 in copper, TiN and AuAl₂, and in an earlier test by 38 in VN."}, "notes": ["The spectrum is that of independent particles, without local fields or spin–orbit coupling. The free electrons' damping isn't calculated, but taken as 0.1 eV. The transitions between bands are smeared by 0.1 eV, and their lifetimes, which would smooth peaks and dips, are left out.", "A reflectance is a flat surface's at normal incidence, and the colour is that of its mirror reflection in daylight. They and ε are means over polarisations. The film is free-standing and has that mean ε, and the sunlight is AM1.5G. The sphere is far smaller than the wavelength, and a value for a range is a mean over photon energy.", "The lowest plasmon is taken as the first energy at which ε₁ rises through zero with an ε₂ under 2, or under 5 if that zero is sharp. The strongest peak of energy loss can lie far higher. Over 8 eV ε₁ often grazes zero, so the plasmon can be many eV wide, and another zero could have counted. Its energy hasn't been tested against measurement."], "values": {"unscreened_plasma_energy_of_free_electrons_eV": 3.22, "least_unscreened_plasma_energy_over_polarisations_eV": 2.64, "polarisation_of_plasmon_and_onset": "in the direction in which the crystal conducts best", "lowest_plasmon_eV": 15.03, "interband_onset_eV": null, "reflectance_percent": {"450 nm": 50, "550 nm": 53, "633 nm": 57, "650 nm": 58}, "permittivity_at_633_nm": {"ε1": -2.7, "ε2": 19}, "interband_ε2": {"0.5 eV": 53, "0.75 eV": 40, "1 eV": 35, "1.25 eV": 34, "1.5 eV": 27, "2 eV": 18, "3 eV": 12, "5 eV": 7.8}, "plasmonic_quality_−ε1/ε2_at_633_nm": 0.14, "colour_CIELAB": {"L*": 78, "a*": 1, "b*": 3, "C*": 3}, "sunlight_absorbed_by_an_opaque_piece_percent": 42, "daylight_through_a_10_nm_film_percent": 25, "width_of_hyperbolic_range_eV": 0.0, "absorption_of_a_small_sphere_in_water_um2_per_um3": {"400 to 700 nm": 18, "700 to 1350 nm": 4.8}, "mean_interband_ε2_from_800_to_2500_nm": 37}, "structure": {"cell": {"a": 13.036, "b": 3.062, "c": 6.178, "beta": 105.13}, "sites": [["Zr", "2a", 0, 0, 0], ["Ti", "2c", 0, 0, 0.5], ["Ti", "4i", 0.3259, 0, 0.6781], ["Ti", "4i", 0.3348, 0, 0.1492], ["N", "4i", 0.1738, 0, 0.0906], ["N", "4i", 0.4936, 0, 0.73]], "relaxed_in": "r²SCAN", "starting_structure": "a calculated one from the Alexandria database"}, "ground_state": {"method": "r²SCAN", "program": "dft", "energy_above_hull_meV_per_atom": 85, "magnetic_order": "none"}, "notes_on_the_results": {"notes": ["The free electrons' plasma energy is 3.22 eV (3.6 along b, 3.4 at 4° from c and 2.6 nearly perpendicular to the bc plane). The plasmon is given for light polarised in the direction in which the crystal conducts best. That polarisation's ε₁ first rises through zero at 2.35 eV, but with an ε₂ of 14 that is too damped to count as a plasmon. The lowest zero that is sharp, or has little loss, is the plasmon at 15.03 eV.", "Up to 8 eV, the mean ε₂ of the transitions between bands has a local peak of 8.0 at 4.9 eV. For light polarised in the direction in which the crystal conducts best, the ε₂ of the transitions between bands is already over 1 at 0.3 eV, the lowest energy that is looked at, so no onset is given. A clear window, in which it stays under 1 just above the plasmon, is looked for only where the plasmon lies under 5 eV.", "At 633 nm, by axis, ε is −5.5 + 15i along b, −4.2 + 18i at 8° from c and 1.5 + 24i nearly perpendicular to the bc plane.", "The absorption of a small sphere of it in water has no strong, clear peak between 0.5 and 5 eV, but rises to 52 μm² per μm³ by 5 eV. The sphere's plasmon needs ε₁ near −3.5 and a small ε₂.", "From 0.43 eV to 2.10 eV, ε₁ is negative for one polarisation and positive for another, and that is the widest of several such stretches. But to count as hyperbolic it has to be larger in size than ε₂ in both, and no such range is 0.05 eV wide. Within that stretch it comes nearest at 0.72 eV, where ε is −21 + 50i along b and 14 + 43i at 35° from a."]}, "run_times": {"this_property": ["r²SCAN single point with independent-particle optics (10 atoms, 525 k-points, 69 empty bands): 11 min on 16 vCPUs (AMD EPYC)."]}}